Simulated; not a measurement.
{"formula": "BaSc4Si5O17", "space_group": "P2_1/m", "property": "refractive index and optical absorption", "method": {"name": "r²SCAN by independent particles, moved to HSE06's gap, without excitons, local fields, phonons or spin–orbit coupling", "program": "dft", "known_error": "In our tests on 54 crystals with direct gaps over 1.2 eV, it missed the refractive index measured below the gap by 3% on average, while Abbe numbers were about a quarter too high, and absorption near the edge was often only half the measured."}, "notes": ["The onsets share the error of HSE06's gap. In our tests on 19 crystals other than halides to which it gave over 6 eV, HSE06 missed the measured gap, mostly an edge of absorption, by 0.65 eV on average, and was usually too narrow.", "Coordinates of k are in the reciprocal axes of the conventional cell.", "The remaining notes are on the crystal's structure and ground state.", "The gap in r²SCAN is typically 20 to 30% too narrow, by our tests."], "values": {"refractive_index_at_long_wavelengths": 1.75, "electronic_permittivity": 3.05, "refractive_index_at_589_nm": 1.77, "refractive_index_at_589_nm_by_polarisation": {"along b": 1.75, "at 9° from c": 1.77, "nearly perpendicular to the bc plane": 1.78}, "birefringence_at_long_wavelengths": 0.03, "birefringence_at_589_nm": 0.032, "abbe_number": 58, "onset_of_direct_absorption_at_1_per_μm_eV": 6.64, "onset_above_band_gap_eV": 0.19, "onset_of_direct_absorption_at_10_per_μm_eV": 7.06, "direct_absorption_at_589_nm_per_μm": 0, "efficiency_of_an_ideal_solar_cell_0.5_μm_thick_by_direct_absorption_percent": 0.0}, "structure": {"cell": {"a": 5.311, "b": 19.442, "c": 6.601, "beta": 107.36}, "sites": [["Ba", "2e", 0.2332, 0.25, 0.3081], ["Sc", "4f", 0.3062, 0.0372, 0.6131], ["Sc", "4f", 0.3615, 0.6597, 0.0348], ["Si", "2e", 0.0568, 0.25, 0.7724], ["Si", "4f", 0.1976, 0.063, 0.0885], ["Si", "4f", 0.2343, 0.6319, 0.5065], ["O", "2a", 0, 0, 0], ["O", "2e", 0.3616, 0.25, 0.9154], ["O", "2e", 0.8431, 0.25, 0.9033], ["O", "4f", 0.0145, 0.1833, 0.616], ["O", "4f", 0.0251, 0.1303, 0.0968], ["O", "4f", 0.0898, 0.5596, 0.5221], ["O", "4f", 0.3743, 0.0746, 0.9253], ["O", "4f", 0.3768, 0.6687, 0.73], ["O", "4f", 0.386, 0.036, 0.3191], ["O", "4f", 0.4296, 0.6274, 0.3568]], "relaxed_in": "r²SCAN", "starting_structure": "a guess, made by putting other elements into another crystal's structure, and relaxing or resizing it with learned potentials"}, "ground_state": {"method": "r²SCAN", "program": "dft", "energy_above_hull_meV_per_atom": 0, "magnetic_order": "none"}, "notes_on_the_results": {"notes": ["Every transition is moved up by 1.45 eV, which makes the least direct gap 6.49 eV, as in HSE06. The band gap in HSE06 is 6.44 eV, and without phonons nothing is absorbed between the two.", "The transition across r²SCAN's least direct gap, at the zone-boundary point k = (0.5, 0, −0.5), is weak: its Kane energy 2|p|²/m is 0.04 eV, as a mean over polarisations. That is summed over the 2 transitions within about 0.03 eV of the lowest. The first transition at that point whose mean Kane energy is 1 eV or more lies 1.16 eV higher.", "Some polarisation reaches 1 per μm at 6.62 eV, and at 6.71 eV all of them do, a spread of 0.09 eV. The first polarisation lies at 19° from c and the last at 31° from a, 84° apart.", "Up to 13 eV, the mean ε₂, smoothed by 0.1 eV, has peaks of 2.4 at 7.8 eV and 4.5 at 10.2 eV."]}, "run_times": {"this_property": ["HSE06 single point with band energies (54 atoms, 10 k-points, bands at 7 k-points): 26 s on 32 vCPUs (AMD EPYC).", "r²SCAN single point with independent-particle optics (54 atoms, 24 k-points, 12-point k-mesh for the optics, 372 bands, k·p interpolation between the k-points): 82 s on 16 vCPUs (AMD EPYC).", "r²SCAN single point with independent-particle optics (54 atoms, 24 k-points, 1 k-point for the optics, 145 empty bands): 33 s on 16 vCPUs (AMD EPYC).", "Together these used 45 vCPU-minutes."]}}